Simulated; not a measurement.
{"material": "amorphous Al₆₄Si₂₅B₁₁ oxynitride with 39% N", "nominal_atomic_percent": {"Al": 27.12, "B": 4.66, "N": 22.47, "O": 35.15, "Si": 10.59}, "how_its_cells_were_made": "The learned potential PET-MAD-S 1.6 cooled 6 melts of about 99 atoms (starting temperature 3900 to 4400 K) at 110 to 120 K/ps, with its pressure corrected to DFT's, to 45% of their starting temperature, and then to 300 K in a few ps. VASP, in r²SCAN+rVV10 without spin, then relaxed each glass's atoms and volume at 0 K. Springs kept the hot anions from pairing. So fast a quench leaves more disorder than a real glass has, and the composition may really crystallise or unmix.", "cell": "Number 2 of 6. One cell's values scatter about the glass's.", "atoms_in_the_cell": {"Al": 26, "B": 4, "N": 22, "O": 34, "Si": 11}, "structure": {"method": "A learned potential's quench, last relaxed in r²SCAN+rVV10 by our DFT code.", "cubic_cell_side_angstrom": 10.375, "positions_angstrom": {"Al": [[3.24, 4.98, 0.91], [4.85, 2.61, 2.02], [3.14, 7.37, 6.07], [0.73, 8.52, 7.62], [4.84, 8.75, 8.24], [4.35, 1.58, 9.23], [1.23, 7.73, 4.19], [6.45, 5.92, 3.9], [3.8, 2.03, 5.28], [2.27, 9.72, 9.96], [9.04, 8.5, 5.35], [5.5, 6.63, 0.27], [7.38, 5.0, 8.66], [9.95, 3.06, 10.11], [10.28, 5.0, 1.74], [6.41, 4.38, 6.03], [1.15, 7.18, 0.84], [0.68, 3.37, 4.75], [3.46, 5.12, 5.07], [3.38, 7.51, 2.7], [9.97, 0.79, 8.68], [5.07, 10.2, 3.25], [8.37, 7.71, 0.26], [9.45, 5.45, 4.85], [6.32, 1.55, 4.71], [1.08, 0.64, 2.92]], "B": [[2.07, 9.84, 5.4], [6.39, 2.51, 7.32], [9.36, 0.29, 1.05], [2.81, 3.29, 3.22]], "N": [[2.61, 3.44, 4.67], [9.72, 0.62, 2.38], [8.16, 7.02, 8.8], [9.91, 7.18, 4.59], [9.01, 3.88, 1.08], [5.98, 1.77, 8.44], [5.6, 2.59, 6.07], [9.29, 4.65, 8.84], [8.66, 9.45, 0.68], [1.13, 10.21, 8.42], [6.56, 9.25, 8.21], [2.92, 6.76, 4.35], [3.72, 10.09, 8.78], [4.78, 1.6, 3.64], [7.57, 3.47, 7.33], [3.94, 1.92, 0.56], [3.34, 5.76, 6.89], [10.09, 4.18, 6.04], [9.8, 6.61, 0.49], [1.77, 8.59, 6.12], [2.79, 0.56, 5.97], [3.64, 4.0, 2.38]], "O": [[0.05, 4.61, 3.49], [5.92, 7.58, 4.11], [4.8, 7.13, 9.02], [4.7, 8.26, 6.46], [7.38, 8.0, 6.11], [4.17, 6.51, 1.41], [6.62, 7.97, 0.73], [6.38, 0.27, 0.02], [10.16, 2.46, 8.25], [1.78, 0.36, 1.0], [6.64, 10.07, 2.52], [6.43, 3.12, 1.59], [5.89, 10.07, 4.99], [1.55, 5.44, 1.09], [2.1, 8.07, 10.14], [1.57, 7.77, 2.41], [3.94, 4.9, 9.64], [3.01, 2.08, 8.14], [2.07, 2.16, 2.61], [3.98, 9.1, 2.64], [5.84, 5.23, 7.67], [9.36, 8.76, 7.16], [6.7, 5.22, 10.33], [8.85, 10.09, 4.82], [5.22, 4.99, 4.79], [1.6, 9.75, 4.09], [0.54, 6.93, 8.3], [0.21, 1.69, 4.42], [9.66, 1.2, 0.02], [8.36, 0.56, 8.22], [7.16, 5.57, 2.38], [1.29, 2.95, 0.21], [7.65, 5.33, 5.08], [7.88, 2.0, 4.17]], "Si": [[2.32, 1.95, 0.91], [6.9, 0.42, 8.83], [7.41, 4.33, 1.32], [7.86, 8.31, 7.73], [2.6, 0.58, 7.68], [7.01, 9.6, 1.07], [9.34, 3.64, 7.41], [9.12, 1.01, 3.92], [5.95, 8.5, 5.4], [4.3, 5.65, 8.24], [9.74, 6.24, 9.13]]}}, "density": {"method": "The volume that VASP's r²SCAN+rVV10 gave after the learned potential's quench.", "known_error": "It was 4% from the measured density (root mean square) in 45 oxide glasses and dense films.", "g_per_cm3": 2.83}, "thermal_conductivity": {"method": "Calculated by the harmonic theory of Allen and Feldman, in r²SCAN+rVV10 without spin, by our plane-wave PAW DFT code. That relaxed the cell's atoms again at its volume, to 0.003 eV/Å, and found its force constants by perturbation theory, at 500 eV and Γ. They were interpolated to 4×4×4 wavevectors, with the long-ranged forces of the Born charges. A mode's diffusivity sums its couplings to the others by the heat flux, and we gave that sum's delta function a Gaussian's standard deviation of 1.7 meV, which is four spacings of the lower half of the modes. The modes have Bose–Einstein statistics, and the structure is frozen at every temperature. Anharmonicity, the long free paths of sound waves, any electrons' heat and a film's interfaces are left out.", "known_error": "It usually reads low, and it failed its check on films. For about 55 bulk oxide glasses at room temperature, it gave a median 0.8 of the measured value, and 0.65 to 1.1 for eight in ten. About a quarter of those were measured as diffusivities, which we multiplied by our own heat capacities. For 19 oxide and nitride films the median was 0.8 too, but that range was 0.5 to 1.6, and it predicted the changes between one laboratory's films no better than assuming none. In–Zn and In–Ga–Zn oxides read 0.45 to 0.75, and no oxide of Hf or Zr could be checked. Other temperatures are nearly unchecked, and the cold values can be much lower still, as Si₃N₄'s was at 100 K.", "cautions": ["Some of these results are doubtful; see the notes after them."], "at_300_k_w_per_m_k": 1.19, "along_x_y_and_z_at_300_k_w_per_m_k": [1.18, 1.11, 1.29], "by_temperature_w_per_m_k": {"100 K": 0.488, "150 K": 0.75, "200 K": 0.944, "250 K": 1.09, "300 K": 1.19, "400 K": 1.33, "500 K": 1.41, "600 K": 1.47}, "notes_on_the_results": {"cautions": ["In this cell, halving or doubling the Gaussian changes the value at 100 K by 11%."]}}, "dielectric_response": {"method": "Perturbation theory in r²SCAN+rVV10 by our DFT code, on a shifted 2×2×2 mesh, with the ions' part from the harmonic modes at Γ. One soft mode can dominate that part in a cell.", "known_error": "These weren't themselves checked against measurements. In 356 oxide cells both constants were a median 2% above those of a method in VASP, whose static constant erred by about 25% against measured oxides. That one was 1.6 to 1.8 times too high for five of nine films with much La or Zr, and only 0.4 to 0.6 of the four highest measured constants, those of Nb₂O₅, SrTa₂O₆, LaLuO₃ and a bismuth borate.", "electronic_dielectric_constant": 3.14, "static_dielectric_constant": 7.4, "mean_born_charges_e": {"Al": 2.7, "B": 2.06, "N": -2.2, "O": -1.88, "Si": 3.1}}, "run_times": ["r²SCAN+rVV10 relaxation, perturbation theory with a field and Allen–Feldman sums in our DFT code (97 atoms): 343 s on 16 vCPUs (AMD EPYC)."]}